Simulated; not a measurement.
{"formula": "SeO2", "space_group": "Pmc2_1", "property": "Seebeck coefficient against doping and temperature", "of": {"carriers": "holes"}, "method": {"name": "Boltzmann equation at a constant relaxation time, on HSE06's bands with spin–orbit coupling, as our own script fitted them to its levels and r²SCAN's", "program": "The DFT code and BoltzTraP2 26.3.1", "known_error": "In our only tests with gaps over 1 eV in r²SCAN, on three oxides and TiCoSb, whose gaps reach 2.2 eV, it fell short of all 14 measured coefficients, typically by a third."}, "notes": ["BoltzTraP2 interpolated the bands from 176 k-points that symmetry leaves distinct, and misses further points near the edges by about 2 meV.", "Each mass is that of one parabolic band with as many holes and the same conductivity or Seebeck coefficient.", "The values without an axis are for grains of all orientations side by side.", "While one sign of carrier conducts, the coefficient depends on how the relaxation time changes with energy, and not on its length. The second set of values has scattering in proportion to the density of states, which in doped crystals missed measurements by more, nearly always falling short, and sometimes had the wrong sign.", "Doping only moves the Fermi level in the static crystal's bands, which is crude at 10²¹ per cm³. Phonon drag and polarons are left out, and whether the crystal can be so doped or so heated isn't calculated.", "The remaining notes are on the crystal's structure and ground state.", "The gap in r²SCAN+rVV10 is typically 20 to 30% too narrow, by our tests."], "caution": "Some of these results are doubtful; see the notes after them.", "values": {"net_doping_per_cm3": [1e+18, 1e+19, 1e+20, 1e+21], "seebeck_coefficient_microvolt_per_K": {"300 K": [694, 495, 300, 126], "600 K": [786, 588, 391, 201], "900 K": [840, 642, 444, 250]}, "seebeck_coefficient_with_scattering_by_density_of_states_microvolt_per_K": {"300 K": [630, 432, 240, 77], "600 K": [727, 529, 332, 145], "900 K": [785, 587, 389, 198]}, "seebeck_coefficient_by_axis_microvolt_per_K": {"a": {"300 K": [707, 509, 312, 125], "600 K": [789, 591, 394, 203], "900 K": [848, 649, 451, 258]}, "b": {"300 K": [698, 501, 307, 141], "600 K": [796, 598, 401, 210], "900 K": [847, 649, 451, 256]}, "c": {"300 K": [680, 482, 286, 111], "600 K": [774, 575, 378, 191], "900 K": [826, 627, 430, 236]}}, "conductivity_over_relaxation_time_1e18_per_ohm_m_s": {"300 K": [0.0063, 0.063, 0.62, 5.2], "600 K": [0.0046, 0.046, 0.46, 4.2], "900 K": [0.0037, 0.037, 0.37, 3.5]}, "conductivity_over_relaxation_time_by_axis_1e18_per_ohm_m_s": {"a": {"300 K": [0.005, 0.05, 0.49, 4.5], "600 K": [0.0038, 0.038, 0.38, 3.5], "900 K": [0.0031, 0.031, 0.31, 2.9]}, "b": {"300 K": [0.0065, 0.065, 0.63, 5.6], "600 K": [0.0051, 0.051, 0.51, 4.8], "900 K": [0.0042, 0.042, 0.42, 4.0]}, "c": {"300 K": [0.0075, 0.075, 0.73, 5.6], "600 K": [0.0049, 0.049, 0.48, 4.3], "900 K": [0.0037, 0.037, 0.36, 3.4]}}, "fermi_level_below_the_valence_band_top_eV": {"300 K": [-0.15, -0.09, -0.02, 0.06], "600 K": [-0.36, -0.24, -0.12, 0.02], "900 K": [-0.59, -0.41, -0.23, -0.04]}, "conductivity_mass_in_electron_masses": {"300 K": [4.5, 4.5, 4.6, 5.4], "600 K": [6.1, 6.1, 6.2, 6.7], "900 K": [7.7, 7.7, 7.7, 8.2]}, "seebeck_mass_in_electron_masses": {"300 K": [4.7, 4.7, 4.7, 4.8], "600 K": [4.8, 4.8, 4.8, 4.9], "900 K": [4.9, 4.9, 4.9, 4.9]}, "highest_power_factor_over_relaxation_time_1e10_W_per_m_K2_s": {"300 K": 8.6, "600 K": 17, "900 K": 22}, "doping_at_that_power_factor_per_cm3": {"300 K": 6e+20, "600 K": 1e+21, "900 K": 1e+21}, "seebeck_coefficient_at_that_power_factor_microvolt_per_K": {"300 K": 156, "600 K": 201, "900 K": 250}, "gap_of_these_bands_eV": 5.1}, "structure": {"cell": {"a": 5.081, "b": 4.496, "c": 14.602}, "sites": [["Se", "2a", 0, 0.0252, 0], ["Se", "2a", 0, 0.4576, 0.2522], ["Se", "2b", 0.5, 0.1651, 0.6892], ["Se", "2b", 0.5, 0.4123, 0.9418], ["O", "2a", 0, 0.1024, 0.2321], ["O", "2a", 0, 0.3264, 0.474], ["O", "2b", 0.5, 0.0254, 0.5864], ["O", "2b", 0.5, 0.4428, 0.3397], ["O", "4c", 0.249, 0.4409, 0.669], ["O", "4c", 0.2502, 0.1366, 0.9195]], "relaxed_in": "r²SCAN+rVV10", "starting_structure": "a calculated one from the Materials Project"}, "ground_state": {"method": "r²SCAN+rVV10", "program": "dft", "energy_above_hull_meV_per_atom": 0, "magnetic_order": "none"}, "notes_on_the_results": {"notes": ["The bands are r²SCAN's, corrected by a fit to HSE06's own levels at 48 k-points. Near the edges the fit misses a point that is left out of it by about 7 meV, on average.", "The bands have a gap of 5.10 eV, against a gap of 4.08 eV in r²SCAN with spin–orbit coupling.", "Within 0.3 eV of their top, the valence bands have maxima at a point near k = (0.5, 0.13, 0) (2 valleys), at the zone-boundary point k = (0.5, 0, 0.5) (one valley, in one spin–orbit branch, 0.07 eV lower), at a point near k = (0.43, 0.1, 0) (2 valleys, 0.17 eV lower), at the zone-boundary point k = (0.5, 0, 0.5) (one valley, 0.20 eV lower) and further off at other points. Here k is in the reciprocal axes of the conventional cell. Near the valence band's top the fit misses one of HSE06's own levels by 33 meV, so a valley there may be only the fit's, and the holes' masses and coefficients may be well off. Valleys with a barrier of under 15 meV between them count as one. Where the coupling parts the spins, a valley that is named for a point may lie beside it.", "The highest power factor is sought among the dopings of 10¹⁷ to 10²¹ per cm³ that give the coefficient the carriers' own sign, and leave the Fermi level within 0.5 eV of the gap. At 600 and 900 K it is still rising at one of those limits."]}, "run_times": {"this_property": ["r²SCAN single point (24 atoms, 32 k-points): 18 s on 4 vCPUs (AMD EPYC).", "r²SCAN single point (24 atoms, 120 k-points): 14 s on 16 vCPUs (AMD EPYC).", "r²SCAN single point with band energies (24 atoms, 32 k-points, bands at 59 k-points): 22 s on 16 vCPUs (AMD EPYC).", "r²SCAN single point with band energies, 2 runs (24 atoms, 32 k-points): 23 s (bands at 7 k-points) and 24 s (bands at 11 k-points) on 4 vCPUs (AMD EPYC).", "r²SCAN+SOC single point with band energies, 7 runs (24 atoms, 32 k-points): from 24 s (bands at 6 k-points) to 69 s (bands at 47 k-points) on 16 vCPUs (AMD EPYC), summing to 5.7 min.", "Gaussian-process model of a hybrid's correction to the bands, 4 runs: 2 to 3 s each on 4 vCPUs (AMD EPYC), summing to 10 s.", "HSE06+SOC single point with band energies, 6 runs (24 atoms, 12 k-points, light settings): from 89 s (bands at 6 k-points) to 2.5 min (bands at 9 k-points) on 32 vCPUs (AMD EPYC), summing to 11 min.", "BoltzTraP2, band interpolation and Boltzmann transport (24 atoms, 44 bands, 176 irreducible k-points): 8 s on 4 vCPUs (AMD EPYC).", "BoltzTraP2, band interpolation and search for valleys (24 atoms, 44 bands, 176 irreducible k-points): 3 s on 4 vCPUs (AMD EPYC).", "Together these used 7.7 vCPU-hours."]}}